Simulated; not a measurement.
{"formula": "AlV4Se8", "space_group": "F-43m", "property": "magnetic moments under pressure", "method": {"name": "r²SCAN, from cells of slightly less and more volume with the shape and atoms relaxed, at 0 K", "program": "dft", "known_error": "In our tests of r²SCAN on three strongly magnetic metals, the net moment's fall with pressure was within 12% of the measured one in two of them, but three times too small in YFe₂, and in 29 crystals whose d ln m/d ln V was 1 or more, another meta-GGA found no magnetic order in half, and typically differed by a factor of two in the rest."}, "notes": ["The remaining notes are on the crystal's structure and ground state.", "r²SCAN can give a metal moments that are too large, or that the real one lacks, and can choose the wrong order."], "caution": "The crystal's structure or ground state is in some doubt; see the notes after the results.", "values": {"log_moment_slope_with_log_volume": 0.45, "hydrostatic_bulk_modulus_GPa": 69.6}, "structure": {"cell": {"a": 10.204}, "sites": [["Al", "4a", 0, 0, 0], ["V", "16e", 0.3961, 0.3961, 0.3961], ["Se", "16e", 0.1356, 0.1356, 0.1356], ["Se", "16e", 0.6307, 0.6307, 0.6307]], "relaxed_in": "r²SCAN", "starting_structure": "a calculated one, made by putting other elements into a structure from the Materials Project or the Crystallography Open Database and relaxing it with the learned potential PET-OMat"}, "ground_state": {"method": "r²SCAN", "program": "dft", "energy_above_hull_meV_per_atom": 12, "magnetic_order": "ferromagnetic"}, "notes_on_the_results": {"notes": ["With 2% less and more volume (steps of 0.02 in ln V), and the shape and atoms relaxed, in the same magnetic order, the pressure changes by +1.46 and −1.32 GPa, which is a bulk modulus of 69.6 GPa.", "The integral of the spin density's size, which is 0.57 μB per atom, changes by −0.91% when squeezed and by +0.91% when stretched, so d ln m/d ln V is 0.45. The net moment doesn't change.", "The remaining notes are on the crystal's structure and ground state.", "The V ions lie on a symmetry axis and, by a rough count from the net moment, may have their d level partly filled, and no run started from a Jahn–Teller distortion that alternates from ion to ion. So r²SCAN could have missed a gap that needs such a distortion, or an order of the orbitals or charges.", "The ground state's bands, in r²SCAN, touch or overlap only slightly, and that functional can close a real gap."]}, "run_times": {"this_property": ["r²SCAN relaxation in a fixed cell, 3 runs (13 atoms, 7×7×7 k-mesh, spin-polarised): from 8 s (1 step) to 37 s (4 steps) on 16 vCPUs, summing to 60 s."]}}